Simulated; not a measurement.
{"formula": "Ba(BF4)2", "space_group": "C2/m", "property": "point defect", "of": {"defect": "interstitial B"}, "method": {"name": "r²SCAN supercell at one k-point, searched from several starting structures in PBEsol, corrected for its size, and set against HSE06's band edges", "program": "VASP 6.6.1, with our DFT code for the band edges and the permittivity, and pydefect 0.10.1 for the correction", "known_error": "This sort of defect wasn't checked systematically, but donors' levels deeper than 0.1 eV were 0.4 eV from measured ones on average, and anion vacancies' 0.6 eV; formation energies were 0.5 eV off for Schottky and Frenkel pairs, nearly all in halides, and a like calculation of neutral oxygen vacancies was 0.8 eV off."}, "notes": ["Charges from +3 to −1 were calculated, in a supercell of 55 atoms whose images lie 9.5 Å apart. There, at one mean-value k-point, away from Γ, VASP relaxed eight defect structures with PBEsol, and then, with r²SCAN, the best at each charge that the defect held. A relaxation stops, often at its first step in the second functional, once it is predicted to gain under 4 meV more in the first or 8 meV in the second, and that gain is counted. One that runs out of steps may have up to 50 meV left. The size correction (after Kumagai and Oba) uses a static permittivity of 5.1 to 7.6 by axis.", "Each charge's spin was chosen at a k-point that splits degenerate levels, and in PBEsol unless another came close there, so a higher one may be the true one. Only its likeliest places were calculated, so a lower one may have been missed. Only the nearest neighbours are listed, so longer bonds may be left out.", "The remaining notes are on the crystal's structure and ground state.", "The gap of a halide in r²SCAN is typically 25 to 35% too narrow, by our tests."], "caution": "Some of these results are doubtful; see the notes after them.", "structure": {"cell": {"a": 12.531, "b": 5.024, "c": 4.746, "beta": 111.95}, "sites": [["Ba", "2a", 0, 0, 0], ["B", "4i", 0.3481, 0, 0.2873], ["F", "4i", 0.2293, 0, 0.1421], ["F", "4i", 0.4004, 0, 0.0686], ["F", "8j", 0.1153, 0.2711, 0.5345]], "relaxed_in": "r²SCAN", "starting_structure": "a measured one from the Crystallography Open Database"}, "values": {"stable_charges": null, "transition_levels": null, "formation_energy_with_fermi_level_at_valence_band_top_eV": null, "formation_energy_with_fermi_level_in_mid_gap_eV": null}, "ground_state": {"method": "r²SCAN", "program": "our DFT code", "energy_above_hull_meV_per_atom": 0, "magnetic_order": "none"}, "notes_on_the_results": {"notes": ["The band edges are HSE06's, by our DFT code, 10.6 eV apart. Aligned by the mean electrostatic potential, HSE06's valence-band top lies 1.16 eV below r²SCAN's, and its conduction-band bottom 0.30 eV above r²SCAN's, whose gap is 9.16 eV with the supercell's settings. Unless it is said below, a deep level stays put while those edges move, so its depth changes by that edge's shift.", "The defect's levels aren't settled, since at a charge of +3, 0 and −1 the whole cell rearranged. Started from the same rearrangement, the perfect supercell gains nothing that matters in PBEsol, so the rearrangement is the defect's own, and reaches too far for this cell.", "The study goes on without counting those runs of the defect, so none of the numbers below is settled. That leaves no calculated state at a charge of +3 and −1, though one there may be stable. It may lie far lower, so any formation energy below may be far too high, and any charge beyond those that were calculated is a guess. As the Fermi level rises through the gap, the defect's charge goes from +2 to +1, then 0. (+2/+1) lies 5.91 eV above the valence-band top and 4.72 eV below the conduction-band bottom. (+1/0) lies 7.07 eV above the valence-band top and 3.55 eV below the conduction-band bottom: its electron traps itself on a single B (one with 1 F neighbour). That comes from the closed shell's own orbital, counted from the band edge, which avoids the self-interaction that spreads such a carrier. This level moves with that edge, so HSE06's shift is no part of its depth.", "At a charge of +2, with one unpaired electron and 77% of the atoms' spin on one B, it has 3 F at 1.36 to 1.52 Å, and one B atom has moved 0.9 Å away from it. At a charge of +1, it has 1 F at 1.29 Å, and one B atom has moved 1.2 Å away from it. At a charge of 0 the defect has the trapped electron. 72% of its orbital is on one B, with 11% on one F and 8% on one Ba nearby. The B's bond to F, of 1.29 Å, lengthens by 0.13 Å. Another bond of 1.58 Å, between one B and one F, lengthens by 0.19 Å.", "Formation energy, not settled: 3.91 eV with the Fermi level in mid-gap (−6.71 eV at the valence-band top and 6.27 eV at the conduction-band bottom), under the conditions of growth that favour the defect most, with a chemical potential, counted from the element at 0 K, of 0.00 eV for B, in equilibrium with elemental B. Under the conditions that favour it least, it costs 9.68 eV more. Where the energy is below zero, the defect would form until it had moved the Fermi level.", "At a charge of +1 the defect can capture a hole from the valence-band top, which frees 5.91 eV. Its luminescence isn't settled, since its levels aren't, so these numbers are only for information. The atoms then move, by 11.1 amu^½ Å in mass-weighted distance, and give 3.90 eV to phonons, so the emission peaks at 2.00 eV. Of that relaxation, 1.09 eV is the correction for the cell's size, mostly for the ions' polarisation beyond it. The motion and its forces are only those within the cell. By the forces that set off that motion, the phonons' mean energy is 41 meV, and so the Huang–Rhys factor is 95. That makes the band 0.94 eV wide at half its height in the cold, and 1.16 eV at 300 K. The two states' parabolas cross 0.26 eV up, which is the classical barrier to capture without light. Any error in HSE06's gap passes into these energies.", "At a charge of +3, 0 and −1 at least one starting structure didn't settle, or rearranged the whole cell, and is left out.", "These further numbers aren't settled. States at a charge of +3, 0 and −1 aren't counted, since the whole cell rearranged. If they are counted, then by r²SCAN's own states, at +3, +2, +1, 0 and −1, without the trapped one, (+3/+2) lies 4.91 eV below the conduction-band bottom, (+2/−1) lies 4.77 eV below the conduction-band bottom and the uncounted state at a charge of 0 misses being stable by 2.73 eV. The formation energy in mid-gap is then 3.51 eV, under the conditions of growth that favour the defect most."]}, "run_times": {"this_property": ["Our DFT code, r²SCAN single point (11 atoms, 64 k-points): 7 s on 4 vCPUs (AMD EPYC).", "Our DFT code, HSE06 single point with band energies (11 atoms, 32 k-points, bands at 1 k-point): 20 s on 16 vCPUs (AMD EPYC).", "Our DFT code, r²SCAN single point with band energies (11 atoms, 147 k-points, bands at 4 k-points): 12 s on 4 vCPUs (AMD EPYC).", "Our DFT code, r²SCAN DFPT Γ-point phonons, permittivity and Born charges with their ground state (11 atoms, 64 k-points, further k-points of its own for the field's response): 14 s on 16 vCPUs (AMD EPYC).", "pydefect, finite-size charge corrections, 20 runs: 2 to 3 s each on 4 vCPUs, summing to 42 s.", "Its runs, timed or not, include those on the perfect crystal, and any on an element, but not those behind its hull of competing phases."]}}